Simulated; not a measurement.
{"formula": "K2Mn(OH)6", "space_group": "R-3", "property": "magnetic ground state among collinear orders", "method": {"name": "r²SCAN+U (U = 1.7 eV on Mn)", "program": "dft", "known_error": "On oxides and halides with a U in our tests, it told rightly whether a magnet has a net moment or is an antiferromagnet in 158 of 184, missed measured ordered moments by 0.3 μB on average, and gave an order to 10 of 11 that really have none. Its competing phases and elements may have used any of our builds. Put on one zero, their energies agreed within 0.13 meV per atom in nine of ten, but about one magnetic run in fifty ended in another state."}, "notes": ["The moments are spins alone, and a site's is that within a sphere whose radius is about 0.4 of its atom's shortest bond.", "In our tests on oxides, the gap in r²SCAN with a U missed measured ones by 0.5 eV on average, and was about as often too wide as too narrow."], "caution": "Some of these results are doubtful; see the notes after them.", "values": {"magnetic_order": "antiferromagnetic", "kind_of_order_is_decided_in_this_method": true, "net_moment_μB_per_formula_unit": 0.0, "site_moments_μB": {"Mn": [2.67, -2.67]}, "list_of_orders": [{"order": "the ground state's order (spins opposed in all of the Mn–Mn pairs at 5.52 Å)", "energy_meV_per_magnetic_atom": -2.1}, {"order": "spins opposed in 2/3 of the Mn–Mn pairs at 5.52 Å", "energy_meV_per_magnetic_atom": -1.4}, {"order": "spins opposed in 1/3 of the Mn–Mn pairs at 5.52 Å", "energy_meV_per_magnetic_atom": -0.7}, {"order": "parallel spins", "energy_meV_per_magnetic_atom": 0}]}, "structure": {"cell": {"a": 6.353, "c": 12.38}, "sites": [["K", "6c", 0, 0, 0.2885], ["Mn", "3a", 0, 0, 0], ["O", "18f", 0.0556, 0.4699, 0.7554], ["H", "18f", 0.0229, 0.5784, 0.7988]], "relaxed_in": "r²SCAN+U (U = 1.7 eV on Mn)", "starting_structure": "a calculated one from the Open Quantum Materials Database"}, "ground_state": {"method": "r²SCAN+U", "program": "dft", "energy_above_hull_meV_per_atom": 0}, "notes_on_the_results": {"notes": ["By their coarse meshes of k-points, the list's energies can be several meV off.", "Spins are opposed in all of the Mn–Mn pairs at 5.52 Å and in none at 6.35 Å. The spins form alternating (001) layers, 4.1 Å apart.", "This is the lowest state found from five collinear starts. The list's distances and energies, per Mn, are from rougher runs with fewer k-points, on the structure relaxed from parallel spins. With the full k-points, and relaxed only where that promised a gain, this state lies 2.1 meV per Mn below parallel spins. Relaxing this order promised next to no gain, so its structure is the one to which the parallel start relaxed. The list leaves out the state without moments, which lies at +3362."]}}